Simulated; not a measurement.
{"series": "Single H atoms in oxygen vacancies in amorphous In–Si oxides", "what_changes": "Si's share of the cations, with the O that keeps every cation fully oxidised, and the cells' size and rate of cooling where the members' names differ in them. Size alone can do as much as a cation, since In-rich cells of 60 metal atoms quenched 2 to 3% denser than those of 72. Films of In, Ga and Zn alone, but for In₂O₃ in its smaller cells, were quenched by another version of the learned potential", "about": "These values are gathered from the members' own records, and the series may have further members that aren't given here. A pair of members is compared in the methods that have both. The methods disagree on it if two put it in opposite orders, each by more than any stated margin, and it's otherwise too close to tell if one is within that margin. Signs are counted likewise. A percentage is null where the mean size is within the margin. Agreement between methods doesn't show that they're right.", "quantities": [{"quantity": "the share of sites that aren't at charge +1 with the Fermi level at the conduction edge, before any hop, in %", "methods_and_checks": ["Plane-wave PAW DFT, in periodic amorphous cells of 52 to 72 metal atoms that a learned potential quenched and r²SCAN relaxed. r²SCAN found the structures, and the hybrids are single points there. DD-PBE0 has 1/ε∞ of exact exchange, and HISS is a double range-separated hybrid. \"HSE06, relaxed\" is no single point, but has each structure converged again in HSE06. At each charge DFT relaxed starting structures about the site, and for a full shell that stayed there a learned potential proposed more. The lowest form at the site was taken, which needn't be the lowest in the cell. Where hops were searched, it then settled, step by step, into any lower minimum that it reaches with its electrons kept, either over less than 0.2 eV or, if that minimum is no hop away, by a way no higher than its lowest hop. Values are for the settled form unless they say otherwise. Only forms with the H on metal were searched, and a hydroxyl beside trapped electrons may lie lower, as one did by 1.1 eV in r²SCAN in a cell of amorphous SnO₂. Further electrons count as the defect's if a metal within 4.2 Å of the H has a good share of them, so their trap may be a new bond beside it. Some starts at −1 moved metals, an O or the H by 1 to 3 Å to make room for one, and how fast such a form arises is unknown. The learned potential followed up only the first round of those starts, and only where that gave a new or lower form. A formation energy has the Fermi level at the conduction edge, counts O from ½O₂ and H from ½H₂ at rest, and has Kumagai and Oba's correction for a charge's images. A level (q/q′) is the Fermi level at which those charges tie. Levels are counted from the same method's conduction edge in the perfect cell, with its atoms at rest, so a negative one is in the gap and a positive one in the band. A site that traps nothing in r²SCAN counts as a donor in the hybrids too, in which no search was made. A random sample of defects was repeated, across some tens of amorphous oxides of In or Sn with various other cations. From each method's conduction edge, 136 levels lay on average 0.53 eV higher in r²SCAN than in the RPA with G₀W₀'s edge, and 0.38 higher in HSE06 (20 and 14% of G₀W₀'s gap). DD-PBE0's and HISS's differed from the RPA's by 2 and 4% of it (root mean squares), though their gaps are 19 and 23% wider. None of those was a one-electron level, or that of a hydroxyl's own search. Shallow forms may ionise in a larger cell. Nothing that this method gives for defects in this film has been checked against measurements. Against six measured amorphous oxides with Sn or Mg, HSE06's gaps were on average 31% too narrow, and HISS's and DD-PBE0's 12 and 15% off (root mean squares). What follows is of the same method in oxides of In, Ga and Zn alone. We found no measured thermodynamic level or formation energy of this defect in an amorphous film, so those and their trends with composition are unchecked. In crystalline ZnO, r²SCAN makes H on an O site a shallow donor, as is observed. Five of hydrogen's harmonic wavenumbers in crystalline ZnO and In₂O₃ were 5.3% from measured ones in r²SCAN (root mean square, with the stretches' anharmonicity taken out), which just misses our bar of 5%. This defect's two were 8% low and 5% high. HSE06's gap of amorphous InGaZnO₄ is 21% under measured ones, and DD-PBE0's and HISS's are 8 to 9% over."], "members": [{"member": "In₂O₃, in cells of 150 atoms, cooled at 30 K/ps", "note": "Of 12 sites.", "r²SCAN": 0.0, "HSE06": 0.0, "DD-PBE0": 0.0, "HISS": 0.0}, {"member": "In:Si = 14:1, in cells of 152 atoms, cooled at 30 K/ps", "note": "Of 12 sites.", "r²SCAN": 0.0, "HSE06": 0.0, "DD-PBE0": 0.0, "HISS": 0.0}, {"member": "In:Si = 5:1, in cells of 155 atoms, cooled at 30 K/ps", "note": "Of 12 sites.", "r²SCAN": 0.0, "HSE06": 0.0, "DD-PBE0": 0.0, "HISS": 0.0}], "agreement": {"margin": 20.0, "all methods": {"on_each_member's_sign": {"agree": 0, "disagree": 0, "too_close_to_tell": 3}, "on_each_pair's_order": {"agree": 0, "disagree": 0, "too_close_to_tell": 3}}, "HSE06 against r²SCAN": {"on_each_member's_sign": {"agree": 0, "disagree": 0, "too_close_to_tell": 3}, "on_each_pair's_order": {"agree": 0, "disagree": 0, "too_close_to_tell": 3}, "mean_difference": 0.0, "mean_absolute_difference_as_percent_of_the_mean_size": null, "mean_absolute_difference_in_changes_between_members_as_percent_of_their_mean_size": null}, "DD-PBE0 against r²SCAN": {"on_each_member's_sign": {"agree": 0, "disagree": 0, "too_close_to_tell": 3}, "on_each_pair's_order": {"agree": 0, "disagree": 0, "too_close_to_tell": 3}, "mean_difference": 0.0, "mean_absolute_difference_as_percent_of_the_mean_size": null, "mean_absolute_difference_in_changes_between_members_as_percent_of_their_mean_size": null}, "HISS against r²SCAN": {"on_each_member's_sign": {"agree": 0, "disagree": 0, "too_close_to_tell": 3}, "on_each_pair's_order": {"agree": 0, "disagree": 0, "too_close_to_tell": 3}, "mean_difference": 0.0, "mean_absolute_difference_as_percent_of_the_mean_size": null, "mean_absolute_difference_in_changes_between_members_as_percent_of_their_mean_size": null}}}, {"quantity": "the mean over sites of the formation energy at charge +1, in eV", "methods_and_checks": ["Plane-wave PAW DFT, in periodic amorphous cells of 52 to 72 metal atoms that a learned potential quenched and r²SCAN relaxed. r²SCAN found the structures, and the hybrids are single points there. DD-PBE0 has 1/ε∞ of exact exchange, and HISS is a double range-separated hybrid. \"HSE06, relaxed\" is no single point, but has each structure converged again in HSE06. At each charge DFT relaxed starting structures about the site, and for a full shell that stayed there a learned potential proposed more. The lowest form at the site was taken, which needn't be the lowest in the cell. Where hops were searched, it then settled, step by step, into any lower minimum that it reaches with its electrons kept, either over less than 0.2 eV or, if that minimum is no hop away, by a way no higher than its lowest hop. Values are for the settled form unless they say otherwise. Only forms with the H on metal were searched, and a hydroxyl beside trapped electrons may lie lower, as one did by 1.1 eV in r²SCAN in a cell of amorphous SnO₂. Further electrons count as the defect's if a metal within 4.2 Å of the H has a good share of them, so their trap may be a new bond beside it. Some starts at −1 moved metals, an O or the H by 1 to 3 Å to make room for one, and how fast such a form arises is unknown. The learned potential followed up only the first round of those starts, and only where that gave a new or lower form. A formation energy has the Fermi level at the conduction edge, counts O from ½O₂ and H from ½H₂ at rest, and has Kumagai and Oba's correction for a charge's images. A level (q/q′) is the Fermi level at which those charges tie. Levels are counted from the same method's conduction edge in the perfect cell, with its atoms at rest, so a negative one is in the gap and a positive one in the band. A site that has no such form, as one that traps nothing, has no value. Two sites of a cell that give the same values, as where they lead to one form, count once. The methods share their sites, so they can agree on a difference that is only the sites' scatter, and the margin is only about one standard error of a difference. A random sample of defects was repeated, across some tens of amorphous oxides of In or Sn with various other cations. From each method's conduction edge, 136 levels lay on average 0.53 eV higher in r²SCAN than in the RPA with G₀W₀'s edge, and 0.38 higher in HSE06 (20 and 14% of G₀W₀'s gap). DD-PBE0's and HISS's differed from the RPA's by 2 and 4% of it (root mean squares), though their gaps are 19 and 23% wider. None of those was a one-electron level, or that of a hydroxyl's own search. Shallow forms may ionise in a larger cell. Nothing that this method gives for defects in this film has been checked against measurements. Against six measured amorphous oxides with Sn or Mg, HSE06's gaps were on average 31% too narrow, and HISS's and DD-PBE0's 12 and 15% off (root mean squares). What follows is of the same method in oxides of In, Ga and Zn alone. We found no measured thermodynamic level or formation energy of this defect in an amorphous film, so those and their trends with composition are unchecked. In crystalline ZnO, r²SCAN makes H on an O site a shallow donor, as is observed. Five of hydrogen's harmonic wavenumbers in crystalline ZnO and In₂O₃ were 5.3% from measured ones in r²SCAN (root mean square, with the stretches' anharmonicity taken out), which just misses our bar of 5%. This defect's two were 8% low and 5% high. HSE06's gap of amorphous InGaZnO₄ is 21% under measured ones, and DD-PBE0's and HISS's are 8 to 9% over."], "members": [{"member": "In₂O₃, in cells of 150 atoms, cooled at 30 K/ps", "note": "Over 12 of 12 sites, with a standard error of about 0.08.", "r²SCAN": 2.37, "HSE06": 2.27, "DD-PBE0": 2.53, "HISS": 2.9, "HSE06, relaxed": 2.3}, {"member": "In:Si = 14:1, in cells of 152 atoms, cooled at 30 K/ps", "note": "Over 12 of 12 sites, with a standard error of about 0.14.", "r²SCAN": 2.66, "HSE06": 2.62, "DD-PBE0": 2.93, "HISS": 3.26, "HSE06, relaxed": 2.64}, {"member": "In:Si = 5:1, in cells of 155 atoms, cooled at 30 K/ps", "note": "Over 12 of 12 sites, with a standard error of about 0.12.", "r²SCAN": 2.98, "HSE06": 2.93, "DD-PBE0": 3.34, "HISS": 3.54, "HSE06, relaxed": 2.97}], "agreement": {"margin": 0.2, "all methods": {"on_each_member's_sign": {"agree": 3, "disagree": 0}, "on_each_pair's_order": {"agree": 3, "disagree": 0}}, "HSE06 against r²SCAN": {"on_each_member's_sign": {"agree": 3, "disagree": 0}, "on_each_pair's_order": {"agree": 3, "disagree": 0}, "mean_difference": -0.0633, "mean_absolute_difference_as_percent_of_the_mean_size": 2.4, "mean_absolute_difference_in_changes_between_members_as_percent_of_their_mean_size": 9.8}, "DD-PBE0 against r²SCAN": {"on_each_member's_sign": {"agree": 3, "disagree": 0}, "on_each_pair's_order": {"agree": 3, "disagree": 0}, "mean_difference": 0.263, "mean_absolute_difference_as_percent_of_the_mean_size": 9.9, "mean_absolute_difference_in_changes_between_members_as_percent_of_their_mean_size": 32.8}, "HISS against r²SCAN": {"on_each_member's_sign": {"agree": 3, "disagree": 0}, "on_each_pair's_order": {"agree": 3, "disagree": 0}, "mean_difference": 0.563, "mean_absolute_difference_as_percent_of_the_mean_size": 21.1, "mean_absolute_difference_in_changes_between_members_as_percent_of_their_mean_size": 11.5}, "HSE06, relaxed against r²SCAN": {"on_each_member's_sign": {"agree": 3, "disagree": 0}, "on_each_pair's_order": {"agree": 3, "disagree": 0}, "mean_difference": -0.0333, "mean_absolute_difference_as_percent_of_the_mean_size": 1.2, "mean_absolute_difference_in_changes_between_members_as_percent_of_their_mean_size": 9.8}}}, {"quantity": "the mean over sites of the energy of filling the same site's vacancy from H₂, from charge 0 to +1, for each H and with electrons at the conduction edge, in eV", "methods_and_checks": ["Plane-wave PAW DFT, in periodic amorphous cells of 52 to 72 metal atoms that a learned potential quenched and r²SCAN relaxed. r²SCAN found the structures, and the hybrids are single points there. DD-PBE0 has 1/ε∞ of exact exchange, and HISS is a double range-separated hybrid. \"HSE06, relaxed\" is no single point, but has each structure converged again in HSE06. At each charge DFT relaxed starting structures about the site, and for a full shell that stayed there a learned potential proposed more. The lowest form at the site was taken, which needn't be the lowest in the cell. Where hops were searched, it then settled, step by step, into any lower minimum that it reaches with its electrons kept, either over less than 0.2 eV or, if that minimum is no hop away, by a way no higher than its lowest hop. Values are for the settled form unless they say otherwise. Only forms with the H on metal were searched, and a hydroxyl beside trapped electrons may lie lower, as one did by 1.1 eV in r²SCAN in a cell of amorphous SnO₂. Further electrons count as the defect's if a metal within 4.2 Å of the H has a good share of them, so their trap may be a new bond beside it. Some starts at −1 moved metals, an O or the H by 1 to 3 Å to make room for one, and how fast such a form arises is unknown. The learned potential followed up only the first round of those starts, and only where that gave a new or lower form. A formation energy has the Fermi level at the conduction edge, counts O from ½O₂ and H from ½H₂ at rest, and has Kumagai and Oba's correction for a charge's images. A level (q/q′) is the Fermi level at which those charges tie. Levels are counted from the same method's conduction edge in the perfect cell, with its atoms at rest, so a negative one is in the gap and a positive one in the band. A site that has no such form, as one that traps nothing, has no value. Two sites of a cell that give the same values, as where they lead to one form, count once. The methods share their sites, so they can agree on a difference that is only the sites' scatter, and the margin is only about one standard error of a difference. A random sample of defects was repeated, across some tens of amorphous oxides of In or Sn with various other cations. From each method's conduction edge, 136 levels lay on average 0.53 eV higher in r²SCAN than in the RPA with G₀W₀'s edge, and 0.38 higher in HSE06 (20 and 14% of G₀W₀'s gap). DD-PBE0's and HISS's differed from the RPA's by 2 and 4% of it (root mean squares), though their gaps are 19 and 23% wider. None of those was a one-electron level, or that of a hydroxyl's own search. Shallow forms may ionise in a larger cell. Nothing that this method gives for defects in this film has been checked against measurements. Against six measured amorphous oxides with Sn or Mg, HSE06's gaps were on average 31% too narrow, and HISS's and DD-PBE0's 12 and 15% off (root mean squares). What follows is of the same method in oxides of In, Ga and Zn alone. We found no measured thermodynamic level or formation energy of this defect in an amorphous film, so those and their trends with composition are unchecked. In crystalline ZnO, r²SCAN makes H on an O site a shallow donor, as is observed. Five of hydrogen's harmonic wavenumbers in crystalline ZnO and In₂O₃ were 5.3% from measured ones in r²SCAN (root mean square, with the stretches' anharmonicity taken out), which just misses our bar of 5%. This defect's two were 8% low and 5% high. HSE06's gap of amorphous InGaZnO₄ is 21% under measured ones, and DD-PBE0's and HISS's are 8 to 9% over."], "members": [{"member": "In₂O₃, in cells of 150 atoms, cooled at 30 K/ps", "note": "Over 8 of 12 sites, with a standard error of about 0.09.", "r²SCAN": -0.86, "HSE06": -0.7, "DD-PBE0": -0.44, "HISS": -0.55, "HSE06, relaxed": -0.65}, {"member": "In:Si = 14:1, in cells of 152 atoms, cooled at 30 K/ps", "note": "Over 6 of 12 sites, with a standard error of about 0.10.", "r²SCAN": -0.76, "HSE06": -0.57, "DD-PBE0": -0.27, "HISS": -0.41, "HSE06, relaxed": -0.52}, {"member": "In:Si = 5:1, in cells of 155 atoms, cooled at 30 K/ps", "note": "Over 12 of 12 sites, with a standard error of about 0.16.", "r²SCAN": -0.83, "HSE06": -0.66, "DD-PBE0": -0.33, "HISS": -0.57, "HSE06, relaxed": -0.61}], "agreement": {"margin": 0.22, "all methods": {"on_each_member's_sign": {"agree": 3, "disagree": 0}, "on_each_pair's_order": {"agree": 0, "disagree": 0, "too_close_to_tell": 3}}, "HSE06 against r²SCAN": {"on_each_member's_sign": {"agree": 3, "disagree": 0}, "on_each_pair's_order": {"agree": 0, "disagree": 0, "too_close_to_tell": 3}, "mean_difference": 0.173, "mean_absolute_difference_as_percent_of_the_mean_size": 21.2, "mean_absolute_difference_in_changes_between_members_as_percent_of_their_mean_size": null}, "DD-PBE0 against r²SCAN": {"on_each_member's_sign": {"agree": 3, "disagree": 0}, "on_each_pair's_order": {"agree": 0, "disagree": 0, "too_close_to_tell": 3}, "mean_difference": 0.47, "mean_absolute_difference_as_percent_of_the_mean_size": 57.6, "mean_absolute_difference_in_changes_between_members_as_percent_of_their_mean_size": null}, "HISS against r²SCAN": {"on_each_member's_sign": {"agree": 3, "disagree": 0}, "on_each_pair's_order": {"agree": 0, "disagree": 0, "too_close_to_tell": 3}, "mean_difference": 0.307, "mean_absolute_difference_as_percent_of_the_mean_size": 37.6, "mean_absolute_difference_in_changes_between_members_as_percent_of_their_mean_size": null}, "HSE06, relaxed against r²SCAN": {"on_each_member's_sign": {"agree": 3, "disagree": 0}, "on_each_pair's_order": {"agree": 0, "disagree": 0, "too_close_to_tell": 3}, "mean_difference": 0.223, "mean_absolute_difference_as_percent_of_the_mean_size": 27.3, "mean_absolute_difference_in_changes_between_members_as_percent_of_their_mean_size": null}}}, {"quantity": "the mean over sites of the energy of filling the same site's vacancy from H₂, from charge +2 to +1, for each H and with electrons at the conduction edge, in eV", "methods_and_checks": ["Plane-wave PAW DFT, in periodic amorphous cells of 52 to 72 metal atoms that a learned potential quenched and r²SCAN relaxed. r²SCAN found the structures, and the hybrids are single points there. DD-PBE0 has 1/ε∞ of exact exchange, and HISS is a double range-separated hybrid. \"HSE06, relaxed\" is no single point, but has each structure converged again in HSE06. At each charge DFT relaxed starting structures about the site, and for a full shell that stayed there a learned potential proposed more. The lowest form at the site was taken, which needn't be the lowest in the cell. Where hops were searched, it then settled, step by step, into any lower minimum that it reaches with its electrons kept, either over less than 0.2 eV or, if that minimum is no hop away, by a way no higher than its lowest hop. Values are for the settled form unless they say otherwise. Only forms with the H on metal were searched, and a hydroxyl beside trapped electrons may lie lower, as one did by 1.1 eV in r²SCAN in a cell of amorphous SnO₂. Further electrons count as the defect's if a metal within 4.2 Å of the H has a good share of them, so their trap may be a new bond beside it. Some starts at −1 moved metals, an O or the H by 1 to 3 Å to make room for one, and how fast such a form arises is unknown. The learned potential followed up only the first round of those starts, and only where that gave a new or lower form. A formation energy has the Fermi level at the conduction edge, counts O from ½O₂ and H from ½H₂ at rest, and has Kumagai and Oba's correction for a charge's images. A level (q/q′) is the Fermi level at which those charges tie. Levels are counted from the same method's conduction edge in the perfect cell, with its atoms at rest, so a negative one is in the gap and a positive one in the band. A site that has no such form, as one that traps nothing, has no value. Two sites of a cell that give the same values, as where they lead to one form, count once. The methods share their sites, so they can agree on a difference that is only the sites' scatter, and the margin is only about one standard error of a difference. A random sample of defects was repeated, across some tens of amorphous oxides of In or Sn with various other cations. From each method's conduction edge, 136 levels lay on average 0.53 eV higher in r²SCAN than in the RPA with G₀W₀'s edge, and 0.38 higher in HSE06 (20 and 14% of G₀W₀'s gap). DD-PBE0's and HISS's differed from the RPA's by 2 and 4% of it (root mean squares), though their gaps are 19 and 23% wider. None of those was a one-electron level, or that of a hydroxyl's own search. Shallow forms may ionise in a larger cell. Nothing that this method gives for defects in this film has been checked against measurements. Against six measured amorphous oxides with Sn or Mg, HSE06's gaps were on average 31% too narrow, and HISS's and DD-PBE0's 12 and 15% off (root mean squares). What follows is of the same method in oxides of In, Ga and Zn alone. We found no measured thermodynamic level or formation energy of this defect in an amorphous film, so those and their trends with composition are unchecked. In crystalline ZnO, r²SCAN makes H on an O site a shallow donor, as is observed. Five of hydrogen's harmonic wavenumbers in crystalline ZnO and In₂O₃ were 5.3% from measured ones in r²SCAN (root mean square, with the stretches' anharmonicity taken out), which just misses our bar of 5%. This defect's two were 8% low and 5% high. HSE06's gap of amorphous InGaZnO₄ is 21% under measured ones, and DD-PBE0's and HISS's are 8 to 9% over."], "members": [{"member": "In₂O₃, in cells of 150 atoms, cooled at 30 K/ps", "note": "Over 7 of 12 sites, with a standard error of about 0.10.", "r²SCAN": 0.6, "HSE06": 0.51, "DD-PBE0": 0.25, "HISS": 0.03, "HSE06, relaxed": 0.47}, {"member": "In:Si = 14:1, in cells of 152 atoms, cooled at 30 K/ps", "note": "Over 7 of 12 sites, with a standard error of about 0.10.", "r²SCAN": 0.28, "HSE06": 0.15, "DD-PBE0": -0.17, "HISS": -0.34, "HSE06, relaxed": 0.13}, {"member": "In:Si = 5:1, in cells of 155 atoms, cooled at 30 K/ps", "note": "Over 9 of 12 sites, with a standard error of about 0.20.", "r²SCAN": 0.04, "HSE06": -0.09, "DD-PBE0": -0.51, "HISS": -0.54, "HSE06, relaxed": -0.14}], "agreement": {"margin": 0.28, "all methods": {"on_each_member's_sign": {"agree": 0, "disagree": 0, "too_close_to_tell": 3}, "on_each_pair's_order": {"agree": 2, "disagree": 0, "too_close_to_tell": 1}}, "HSE06 against r²SCAN": {"on_each_member's_sign": {"agree": 1, "disagree": 0, "too_close_to_tell": 2}, "on_each_pair's_order": {"agree": 2, "disagree": 0, "too_close_to_tell": 1}, "mean_difference": -0.117, "mean_absolute_difference_as_percent_of_the_mean_size": 38.0, "mean_absolute_difference_in_changes_between_members_as_percent_of_their_mean_size": 7.1}, "DD-PBE0 against r²SCAN": {"on_each_member's_sign": {"agree": 0, "disagree": 0, "too_close_to_tell": 3}, "on_each_pair's_order": {"agree": 2, "disagree": 0, "too_close_to_tell": 1}, "mean_difference": -0.45, "mean_absolute_difference_as_percent_of_the_mean_size": 146.7, "mean_absolute_difference_in_changes_between_members_as_percent_of_their_mean_size": 35.7}, "HISS against r²SCAN": {"on_each_member's_sign": {"agree": 0, "disagree": 0, "too_close_to_tell": 3}, "on_each_pair's_order": {"agree": 2, "disagree": 0, "too_close_to_tell": 1}, "mean_difference": -0.59, "mean_absolute_difference_as_percent_of_the_mean_size": 192.4, "mean_absolute_difference_in_changes_between_members_as_percent_of_their_mean_size": 8.9}, "HSE06, relaxed against r²SCAN": {"on_each_member's_sign": {"agree": 1, "disagree": 0, "too_close_to_tell": 2}, "on_each_pair's_order": {"agree": 2, "disagree": 0, "too_close_to_tell": 1}, "mean_difference": -0.153, "mean_absolute_difference_as_percent_of_the_mean_size": 50.0, "mean_absolute_difference_in_changes_between_members_as_percent_of_their_mean_size": 8.9}}}, {"quantity": "the mean over sites of the level (+1/−1) from the conduction edge, in eV", "methods_and_checks": ["Plane-wave PAW DFT, in periodic amorphous cells of 52 to 72 metal atoms that a learned potential quenched and r²SCAN relaxed. r²SCAN found the structures, and the hybrids are single points there. DD-PBE0 has 1/ε∞ of exact exchange, and HISS is a double range-separated hybrid. \"HSE06, relaxed\" is no single point, but has each structure converged again in HSE06. At each charge DFT relaxed starting structures about the site, and for a full shell that stayed there a learned potential proposed more. The lowest form at the site was taken, which needn't be the lowest in the cell. Where hops were searched, it then settled, step by step, into any lower minimum that it reaches with its electrons kept, either over less than 0.2 eV or, if that minimum is no hop away, by a way no higher than its lowest hop. Values are for the settled form unless they say otherwise. Only forms with the H on metal were searched, and a hydroxyl beside trapped electrons may lie lower, as one did by 1.1 eV in r²SCAN in a cell of amorphous SnO₂. Further electrons count as the defect's if a metal within 4.2 Å of the H has a good share of them, so their trap may be a new bond beside it. Some starts at −1 moved metals, an O or the H by 1 to 3 Å to make room for one, and how fast such a form arises is unknown. The learned potential followed up only the first round of those starts, and only where that gave a new or lower form. A formation energy has the Fermi level at the conduction edge, counts O from ½O₂ and H from ½H₂ at rest, and has Kumagai and Oba's correction for a charge's images. A level (q/q′) is the Fermi level at which those charges tie. Levels are counted from the same method's conduction edge in the perfect cell, with its atoms at rest, so a negative one is in the gap and a positive one in the band. A site that has no such form, as one that traps nothing, has no value. Two sites of a cell that give the same values, as where they lead to one form, count once. The methods share their sites, so they can agree on a difference that is only the sites' scatter, and the margin is only about one standard error of a difference. A random sample of defects was repeated, across some tens of amorphous oxides of In or Sn with various other cations. From each method's conduction edge, 136 levels lay on average 0.53 eV higher in r²SCAN than in the RPA with G₀W₀'s edge, and 0.38 higher in HSE06 (20 and 14% of G₀W₀'s gap). DD-PBE0's and HISS's differed from the RPA's by 2 and 4% of it (root mean squares), though their gaps are 19 and 23% wider. None of those was a one-electron level, or that of a hydroxyl's own search. Shallow forms may ionise in a larger cell. Nothing that this method gives for defects in this film has been checked against measurements. Against six measured amorphous oxides with Sn or Mg, HSE06's gaps were on average 31% too narrow, and HISS's and DD-PBE0's 12 and 15% off (root mean squares). What follows is of the same method in oxides of In, Ga and Zn alone. We found no measured thermodynamic level or formation energy of this defect in an amorphous film, so those and their trends with composition are unchecked. In crystalline ZnO, r²SCAN makes H on an O site a shallow donor, as is observed. Five of hydrogen's harmonic wavenumbers in crystalline ZnO and In₂O₃ were 5.3% from measured ones in r²SCAN (root mean square, with the stretches' anharmonicity taken out), which just misses our bar of 5%. This defect's two were 8% low and 5% high. HSE06's gap of amorphous InGaZnO₄ is 21% under measured ones, and DD-PBE0's and HISS's are 8 to 9% over."], "members": [{"member": "In₂O₃, in cells of 150 atoms, cooled at 30 K/ps", "note": "Over 9 of 12 sites, with a standard error of about 0.15. It leaves out the 1 at which r²SCAN traps nothing, and so is probably too deep for the film as a whole. At 8 of those 9 sites it rests on a form that is shallow in r²SCAN, with a filled level over the conduction edge or within 0.3 eV of it, and half or more of such forms ionised in a larger cell of an In–Ga–Zn oxide.", "r²SCAN": 1.41, "HSE06": 1.29, "DD-PBE0": 1.03, "HISS": 1.01, "HSE06, relaxed": 1.24}, {"member": "In:Si = 14:1, in cells of 152 atoms, cooled at 30 K/ps", "note": "Over 12 of 12 sites, with a standard error of about 0.12. At 2 of the film's sites the form at charge −1 lies over 1 eV above another trap that its search found, and such sites raise the mean. At 11 of those 12 sites it rests on a form that is shallow in r²SCAN, with a filled level over the conduction edge or within 0.3 eV of it, and half or more of such forms ionised in a larger cell of an In–Ga–Zn oxide.", "r²SCAN": 1.27, "HSE06": 1.12, "DD-PBE0": 0.82, "HISS": 0.82, "HSE06, relaxed": 1.08}, {"member": "In:Si = 5:1, in cells of 155 atoms, cooled at 30 K/ps", "note": "Over 12 of 12 sites, with a standard error of about 0.10. At 3 of the film's sites the form at charge −1 lies over 1 eV above another trap that its search found, and such sites raise the mean. At 10 of those 12 sites it rests on a form that is shallow in r²SCAN, with a filled level over the conduction edge or within 0.3 eV of it, and half or more of such forms ionised in a larger cell of an In–Ga–Zn oxide.", "r²SCAN": 1.1, "HSE06": 0.94, "DD-PBE0": 0.56, "HISS": 0.68, "HSE06, relaxed": 0.89}], "agreement": {"margin": 0.22, "all methods": {"on_each_member's_sign": {"agree": 3, "disagree": 0}, "on_each_pair's_order": {"agree": 1, "disagree": 0, "too_close_to_tell": 2}}, "HSE06 against r²SCAN": {"on_each_member's_sign": {"agree": 3, "disagree": 0}, "on_each_pair's_order": {"agree": 1, "disagree": 0, "too_close_to_tell": 2}, "mean_difference": -0.143, "mean_absolute_difference_as_percent_of_the_mean_size": 11.4, "mean_absolute_difference_in_changes_between_members_as_percent_of_their_mean_size": null}, "DD-PBE0 against r²SCAN": {"on_each_member's_sign": {"agree": 3, "disagree": 0}, "on_each_pair's_order": {"agree": 1, "disagree": 0, "too_close_to_tell": 2}, "mean_difference": -0.457, "mean_absolute_difference_as_percent_of_the_mean_size": 36.2, "mean_absolute_difference_in_changes_between_members_as_percent_of_their_mean_size": null}, "HISS against r²SCAN": {"on_each_member's_sign": {"agree": 3, "disagree": 0}, "on_each_pair's_order": {"agree": 1, "disagree": 0, "too_close_to_tell": 2}, "mean_difference": -0.423, "mean_absolute_difference_as_percent_of_the_mean_size": 33.6, "mean_absolute_difference_in_changes_between_members_as_percent_of_their_mean_size": null}, "HSE06, relaxed against r²SCAN": {"on_each_member's_sign": {"agree": 3, "disagree": 0}, "on_each_pair's_order": {"agree": 1, "disagree": 0, "too_close_to_tell": 2}, "mean_difference": -0.19, "mean_absolute_difference_as_percent_of_the_mean_size": 15.1, "mean_absolute_difference_in_changes_between_members_as_percent_of_their_mean_size": null}}}, {"quantity": "the mean over sites of the level (+1/−1) from the conduction edge once each charge has made the most downhill of its lowest few hops, if any, in eV", "methods_and_checks": ["Plane-wave PAW DFT, in periodic amorphous cells of 52 to 72 metal atoms that a learned potential quenched and r²SCAN relaxed. r²SCAN found the structures, and the hybrids are single points there. DD-PBE0 has 1/ε∞ of exact exchange, and HISS is a double range-separated hybrid. \"HSE06, relaxed\" is no single point, but has each structure converged again in HSE06. At each charge DFT relaxed starting structures about the site, and for a full shell that stayed there a learned potential proposed more. The lowest form at the site was taken, which needn't be the lowest in the cell. Where hops were searched, it then settled, step by step, into any lower minimum that it reaches with its electrons kept, either over less than 0.2 eV or, if that minimum is no hop away, by a way no higher than its lowest hop. Values are for the settled form unless they say otherwise. Only forms with the H on metal were searched, and a hydroxyl beside trapped electrons may lie lower, as one did by 1.1 eV in r²SCAN in a cell of amorphous SnO₂. Further electrons count as the defect's if a metal within 4.2 Å of the H has a good share of them, so their trap may be a new bond beside it. Some starts at −1 moved metals, an O or the H by 1 to 3 Å to make room for one, and how fast such a form arises is unknown. The learned potential followed up only the first round of those starts, and only where that gave a new or lower form. A formation energy has the Fermi level at the conduction edge, counts O from ½O₂ and H from ½H₂ at rest, and has Kumagai and Oba's correction for a charge's images. A level (q/q′) is the Fermi level at which those charges tie. Levels are counted from the same method's conduction edge in the perfect cell, with its atoms at rest, so a negative one is in the gap and a positive one in the band. A site that has no such form, as one that traps nothing, has no value. Two sites of a cell that give the same values, as where they lead to one form, count once. The methods share their sites, so they can agree on a difference that is only the sites' scatter, and the margin is only about one standard error of a difference. A random sample of defects was repeated, across some tens of amorphous oxides of In or Sn with various other cations. From each method's conduction edge, 136 levels lay on average 0.53 eV higher in r²SCAN than in the RPA with G₀W₀'s edge, and 0.38 higher in HSE06 (20 and 14% of G₀W₀'s gap). DD-PBE0's and HISS's differed from the RPA's by 2 and 4% of it (root mean squares), though their gaps are 19 and 23% wider. None of those was a one-electron level, or that of a hydroxyl's own search. Shallow forms may ionise in a larger cell. Nothing that this method gives for defects in this film has been checked against measurements. Against six measured amorphous oxides with Sn or Mg, HSE06's gaps were on average 31% too narrow, and HISS's and DD-PBE0's 12 and 15% off (root mean squares). What follows is of the same method in oxides of In, Ga and Zn alone. We found no measured thermodynamic level or formation energy of this defect in an amorphous film, so those and their trends with composition are unchecked. In crystalline ZnO, r²SCAN makes H on an O site a shallow donor, as is observed. Five of hydrogen's harmonic wavenumbers in crystalline ZnO and In₂O₃ were 5.3% from measured ones in r²SCAN (root mean square, with the stretches' anharmonicity taken out), which just misses our bar of 5%. This defect's two were 8% low and 5% high. HSE06's gap of amorphous InGaZnO₄ is 21% under measured ones, and DD-PBE0's and HISS's are 8 to 9% over."], "members": [{"member": "In₂O₃, in cells of 150 atoms, cooled at 30 K/ps", "note": "Over 9 of 12 sites, with a standard error of about 0.12. It leaves out the 1 at which r²SCAN traps nothing, and so is probably too deep for the film as a whole. At 8 of those 9 sites it rests on a form that is shallow in r²SCAN, with a filled level over the conduction edge or within 0.3 eV of it, and half or more of such forms ionised in a larger cell of an In–Ga–Zn oxide.", "r²SCAN": 1.53, "HSE06": 1.41, "DD-PBE0": 1.15, "HISS": 1.11, "HSE06, relaxed": 1.36}, {"member": "In:Si = 14:1, in cells of 152 atoms, cooled at 30 K/ps", "note": "Over 11 of 12 sites, with a standard error of about 0.13. At 2 of the film's sites the form at charge −1 lies over 1 eV above another trap that its search found, and such sites raise the mean. At 10 of those 11 sites it rests on a form that is shallow in r²SCAN, with a filled level over the conduction edge or within 0.3 eV of it, and half or more of such forms ionised in a larger cell of an In–Ga–Zn oxide.", "r²SCAN": 1.43, "HSE06": 1.3, "DD-PBE0": 0.99, "HISS": 0.94, "HSE06, relaxed": 1.26}, {"member": "In:Si = 5:1, in cells of 155 atoms, cooled at 30 K/ps", "note": "Over 12 of 12 sites, with a standard error of about 0.09. At 3 of the film's sites the form at charge −1 lies over 1 eV above another trap that its search found, and such sites raise the mean. At 10 of those 12 sites it rests on a form that is shallow in r²SCAN, with a filled level over the conduction edge or within 0.3 eV of it, and half or more of such forms ionised in a larger cell of an In–Ga–Zn oxide.", "r²SCAN": 1.25, "HSE06": 1.12, "DD-PBE0": 0.73, "HISS": 0.8, "HSE06, relaxed": 1.07}], "agreement": {"margin": 0.18, "all methods": {"on_each_member's_sign": {"agree": 3, "disagree": 0}, "on_each_pair's_order": {"agree": 1, "disagree": 0, "too_close_to_tell": 2}}, "HSE06 against r²SCAN": {"on_each_member's_sign": {"agree": 3, "disagree": 0}, "on_each_pair's_order": {"agree": 1, "disagree": 0, "too_close_to_tell": 2}, "mean_difference": -0.127, "mean_absolute_difference_as_percent_of_the_mean_size": 9.0, "mean_absolute_difference_in_changes_between_members_as_percent_of_their_mean_size": 3.6}, "DD-PBE0 against r²SCAN": {"on_each_member's_sign": {"agree": 3, "disagree": 0}, "on_each_pair's_order": {"agree": 1, "disagree": 0, "too_close_to_tell": 2}, "mean_difference": -0.447, "mean_absolute_difference_as_percent_of_the_mean_size": 31.8, "mean_absolute_difference_in_changes_between_members_as_percent_of_their_mean_size": 50.0}, "HISS against r²SCAN": {"on_each_member's_sign": {"agree": 3, "disagree": 0}, "on_each_pair's_order": {"agree": 1, "disagree": 0, "too_close_to_tell": 2}, "mean_difference": -0.453, "mean_absolute_difference_as_percent_of_the_mean_size": 32.3, "mean_absolute_difference_in_changes_between_members_as_percent_of_their_mean_size": 25.0}, "HSE06, relaxed against r²SCAN": {"on_each_member's_sign": {"agree": 3, "disagree": 0}, "on_each_pair's_order": {"agree": 1, "disagree": 0, "too_close_to_tell": 2}, "mean_difference": -0.173, "mean_absolute_difference_as_percent_of_the_mean_size": 12.4, "mean_absolute_difference_in_changes_between_members_as_percent_of_their_mean_size": 3.6}}}, {"quantity": "the mean over sites of the formation energy at charge −1, in eV", "methods_and_checks": ["Plane-wave PAW DFT, in periodic amorphous cells of 52 to 72 metal atoms that a learned potential quenched and r²SCAN relaxed. r²SCAN found the structures, and the hybrids are single points there. DD-PBE0 has 1/ε∞ of exact exchange, and HISS is a double range-separated hybrid. \"HSE06, relaxed\" is no single point, but has each structure converged again in HSE06. At each charge DFT relaxed starting structures about the site, and for a full shell that stayed there a learned potential proposed more. The lowest form at the site was taken, which needn't be the lowest in the cell. Where hops were searched, it then settled, step by step, into any lower minimum that it reaches with its electrons kept, either over less than 0.2 eV or, if that minimum is no hop away, by a way no higher than its lowest hop. Values are for the settled form unless they say otherwise. Only forms with the H on metal were searched, and a hydroxyl beside trapped electrons may lie lower, as one did by 1.1 eV in r²SCAN in a cell of amorphous SnO₂. Further electrons count as the defect's if a metal within 4.2 Å of the H has a good share of them, so their trap may be a new bond beside it. Some starts at −1 moved metals, an O or the H by 1 to 3 Å to make room for one, and how fast such a form arises is unknown. The learned potential followed up only the first round of those starts, and only where that gave a new or lower form. A formation energy has the Fermi level at the conduction edge, counts O from ½O₂ and H from ½H₂ at rest, and has Kumagai and Oba's correction for a charge's images. A level (q/q′) is the Fermi level at which those charges tie. Levels are counted from the same method's conduction edge in the perfect cell, with its atoms at rest, so a negative one is in the gap and a positive one in the band. A site that has no such form, as one that traps nothing, has no value. Two sites of a cell that give the same values, as where they lead to one form, count once. The methods share their sites, so they can agree on a difference that is only the sites' scatter, and the margin is only about one standard error of a difference. A random sample of defects was repeated, across some tens of amorphous oxides of In or Sn with various other cations. From each method's conduction edge, 136 levels lay on average 0.53 eV higher in r²SCAN than in the RPA with G₀W₀'s edge, and 0.38 higher in HSE06 (20 and 14% of G₀W₀'s gap). DD-PBE0's and HISS's differed from the RPA's by 2 and 4% of it (root mean squares), though their gaps are 19 and 23% wider. None of those was a one-electron level, or that of a hydroxyl's own search. Shallow forms may ionise in a larger cell. Nothing that this method gives for defects in this film has been checked against measurements. Against six measured amorphous oxides with Sn or Mg, HSE06's gaps were on average 31% too narrow, and HISS's and DD-PBE0's 12 and 15% off (root mean squares). What follows is of the same method in oxides of In, Ga and Zn alone. We found no measured thermodynamic level or formation energy of this defect in an amorphous film, so those and their trends with composition are unchecked. In crystalline ZnO, r²SCAN makes H on an O site a shallow donor, as is observed. Five of hydrogen's harmonic wavenumbers in crystalline ZnO and In₂O₃ were 5.3% from measured ones in r²SCAN (root mean square, with the stretches' anharmonicity taken out), which just misses our bar of 5%. This defect's two were 8% low and 5% high. HSE06's gap of amorphous InGaZnO₄ is 21% under measured ones, and DD-PBE0's and HISS's are 8 to 9% over."], "members": [{"member": "In₂O₃, in cells of 150 atoms, cooled at 30 K/ps", "note": "Over 9 of 12 sites, with a standard error of about 0.28. At 8 of those 9 sites it rests on a form that is shallow in r²SCAN, with a filled level over the conduction edge or within 0.3 eV of it, and half or more of such forms ionised in a larger cell of an In–Ga–Zn oxide.", "r²SCAN": 5.25, "HSE06": 4.92, "DD-PBE0": 4.66, "HISS": 4.99, "HSE06, relaxed": 4.85}, {"member": "In:Si = 14:1, in cells of 152 atoms, cooled at 30 K/ps", "note": "Over 12 of 12 sites, with a standard error of about 0.26. At 2 of the film's sites the form at charge −1 lies over 1 eV above another trap that its search found, and such sites raise the mean. At 11 of those 12 sites it rests on a form that is shallow in r²SCAN, with a filled level over the conduction edge or within 0.3 eV of it, and half or more of such forms ionised in a larger cell of an In–Ga–Zn oxide.", "r²SCAN": 5.21, "HSE06": 4.86, "DD-PBE0": 4.57, "HISS": 4.9, "HSE06, relaxed": 4.8}, {"member": "In:Si = 5:1, in cells of 155 atoms, cooled at 30 K/ps", "note": "Over 12 of 12 sites, with a standard error of about 0.21. At 3 of the film's sites the form at charge −1 lies over 1 eV above another trap that its search found, and such sites raise the mean. At 10 of those 12 sites it rests on a form that is shallow in r²SCAN, with a filled level over the conduction edge or within 0.3 eV of it, and half or more of such forms ionised in a larger cell of an In–Ga–Zn oxide.", "r²SCAN": 5.17, "HSE06": 4.81, "DD-PBE0": 4.47, "HISS": 4.89, "HSE06, relaxed": 4.75}], "agreement": {"margin": 0.39, "all methods": {"on_each_member's_sign": {"agree": 3, "disagree": 0}, "on_each_pair's_order": {"agree": 0, "disagree": 0, "too_close_to_tell": 3}}, "HSE06 against r²SCAN": {"on_each_member's_sign": {"agree": 3, "disagree": 0}, "on_each_pair's_order": {"agree": 0, "disagree": 0, "too_close_to_tell": 3}, "mean_difference": -0.347, "mean_absolute_difference_as_percent_of_the_mean_size": 6.7, "mean_absolute_difference_in_changes_between_members_as_percent_of_their_mean_size": null}, "DD-PBE0 against r²SCAN": {"on_each_member's_sign": {"agree": 3, "disagree": 0}, "on_each_pair's_order": {"agree": 0, "disagree": 0, "too_close_to_tell": 3}, "mean_difference": -0.643, "mean_absolute_difference_as_percent_of_the_mean_size": 12.3, "mean_absolute_difference_in_changes_between_members_as_percent_of_their_mean_size": null}, "HISS against r²SCAN": {"on_each_member's_sign": {"agree": 3, "disagree": 0}, "on_each_pair's_order": {"agree": 0, "disagree": 0, "too_close_to_tell": 3}, "mean_difference": -0.283, "mean_absolute_difference_as_percent_of_the_mean_size": 5.4, "mean_absolute_difference_in_changes_between_members_as_percent_of_their_mean_size": null}, "HSE06, relaxed against r²SCAN": {"on_each_member's_sign": {"agree": 3, "disagree": 0}, "on_each_pair's_order": {"agree": 0, "disagree": 0, "too_close_to_tell": 3}, "mean_difference": -0.41, "mean_absolute_difference_as_percent_of_the_mean_size": 7.9, "mean_absolute_difference_in_changes_between_members_as_percent_of_their_mean_size": null}}}, {"quantity": "the mean over sites of the trapped electrons' Kohn–Sham level, where it's the highest filled one, at charge −1, from the conduction edge, in eV", "methods_and_checks": ["Plane-wave PAW DFT, in periodic amorphous cells of 52 to 72 metal atoms that a learned potential quenched and r²SCAN relaxed. r²SCAN found the structures, and the hybrids are single points there. DD-PBE0 has 1/ε∞ of exact exchange, and HISS is a double range-separated hybrid. \"HSE06, relaxed\" is no single point, but has each structure converged again in HSE06. At each charge DFT relaxed starting structures about the site, and for a full shell that stayed there a learned potential proposed more. The lowest form at the site was taken, which needn't be the lowest in the cell. Where hops were searched, it then settled, step by step, into any lower minimum that it reaches with its electrons kept, either over less than 0.2 eV or, if that minimum is no hop away, by a way no higher than its lowest hop. Values are for the settled form unless they say otherwise. Only forms with the H on metal were searched, and a hydroxyl beside trapped electrons may lie lower, as one did by 1.1 eV in r²SCAN in a cell of amorphous SnO₂. Further electrons count as the defect's if a metal within 4.2 Å of the H has a good share of them, so their trap may be a new bond beside it. Some starts at −1 moved metals, an O or the H by 1 to 3 Å to make room for one, and how fast such a form arises is unknown. The learned potential followed up only the first round of those starts, and only where that gave a new or lower form. A formation energy has the Fermi level at the conduction edge, counts O from ½O₂ and H from ½H₂ at rest, and has Kumagai and Oba's correction for a charge's images. A level (q/q′) is the Fermi level at which those charges tie. Levels are counted from the same method's conduction edge in the perfect cell, with its atoms at rest, so a negative one is in the gap and a positive one in the band. A site that has no such form, as one that traps nothing, has no value. Two sites of a cell that give the same values, as where they lead to one form, count once. The methods share their sites, so they can agree on a difference that is only the sites' scatter, and the margin is only about one standard error of a difference. A random sample of defects was repeated, across some tens of amorphous oxides of In or Sn with various other cations. From each method's conduction edge, 136 levels lay on average 0.53 eV higher in r²SCAN than in the RPA with G₀W₀'s edge, and 0.38 higher in HSE06 (20 and 14% of G₀W₀'s gap). DD-PBE0's and HISS's differed from the RPA's by 2 and 4% of it (root mean squares), though their gaps are 19 and 23% wider. None of those was a one-electron level, or that of a hydroxyl's own search. Shallow forms may ionise in a larger cell. Nothing that this method gives for defects in this film has been checked against measurements. Against six measured amorphous oxides with Sn or Mg, HSE06's gaps were on average 31% too narrow, and HISS's and DD-PBE0's 12 and 15% off (root mean squares). What follows is of the same method in oxides of In, Ga and Zn alone. We found no measured thermodynamic level or formation energy of this defect in an amorphous film, so those and their trends with composition are unchecked. In crystalline ZnO, r²SCAN makes H on an O site a shallow donor, as is observed. Five of hydrogen's harmonic wavenumbers in crystalline ZnO and In₂O₃ were 5.3% from measured ones in r²SCAN (root mean square, with the stretches' anharmonicity taken out), which just misses our bar of 5%. This defect's two were 8% low and 5% high. HSE06's gap of amorphous InGaZnO₄ is 21% under measured ones, and DD-PBE0's and HISS's are 8 to 9% over."], "members": [{"member": "In₂O₃, in cells of 150 atoms, cooled at 30 K/ps", "note": "Over 9 of 12 sites, with a standard error of about 0.11. It leaves out any site whose level is buried in the valence band in one of these methods, and so may be too shallow. At 8 of those 9 sites it rests on a form that is shallow in r²SCAN, with a filled level over the conduction edge or within 0.3 eV of it, and half or more of such forms ionised in a larger cell of an In–Ga–Zn oxide.", "r²SCAN": 0.18, "HSE06": -0.25, "DD-PBE0": -0.81, "HISS": -0.7, "HSE06, relaxed": -0.38}, {"member": "In:Si = 14:1, in cells of 152 atoms, cooled at 30 K/ps", "note": "Over 12 of 12 sites, with a standard error of about 0.10. It leaves out any site whose level is buried in the valence band in one of these methods, and so may be too shallow. At 11 of those 12 sites it rests on a form that is shallow in r²SCAN, with a filled level over the conduction edge or within 0.3 eV of it, and half or more of such forms ionised in a larger cell of an In–Ga–Zn oxide.", "r²SCAN": 0.05, "HSE06": -0.42, "DD-PBE0": -1.08, "HISS": -0.9, "HSE06, relaxed": -0.56}, {"member": "In:Si = 5:1, in cells of 155 atoms, cooled at 30 K/ps", "note": "Over 12 of 12 sites, with a standard error of about 0.07. It leaves out any site whose level is buried in the valence band in one of these methods, and so may be too shallow. At 10 of those 12 sites it rests on a form that is shallow in r²SCAN, with a filled level over the conduction edge or within 0.3 eV of it, and half or more of such forms ionised in a larger cell of an In–Ga–Zn oxide.", "r²SCAN": -0.08, "HSE06": -0.57, "DD-PBE0": -1.38, "HISS": -1.03, "HSE06, relaxed": -0.75}], "agreement": {"margin": 0.16, "all methods": {"on_each_member's_sign": {"agree": 0, "disagree": 1, "too_close_to_tell": 2}, "on_each_pair's_order": {"agree": 1, "disagree": 0, "too_close_to_tell": 2}}, "HSE06 against r²SCAN": {"on_each_member's_sign": {"agree": 0, "disagree": 1, "too_close_to_tell": 2}, "on_each_pair's_order": {"agree": 1, "disagree": 0, "too_close_to_tell": 2}, "mean_difference": -0.463, "mean_absolute_difference_as_percent_of_the_mean_size": null, "mean_absolute_difference_in_changes_between_members_as_percent_of_their_mean_size": 23.1}, "DD-PBE0 against r²SCAN": {"on_each_member's_sign": {"agree": 0, "disagree": 1, "too_close_to_tell": 2}, "on_each_pair's_order": {"agree": 1, "disagree": 0, "too_close_to_tell": 2}, "mean_difference": -1.14, "mean_absolute_difference_as_percent_of_the_mean_size": null, "mean_absolute_difference_in_changes_between_members_as_percent_of_their_mean_size": 119.2}, "HISS against r²SCAN": {"on_each_member's_sign": {"agree": 0, "disagree": 1, "too_close_to_tell": 2}, "on_each_pair's_order": {"agree": 1, "disagree": 0, "too_close_to_tell": 2}, "mean_difference": -0.927, "mean_absolute_difference_as_percent_of_the_mean_size": null, "mean_absolute_difference_in_changes_between_members_as_percent_of_their_mean_size": 26.9}, "HSE06, relaxed against r²SCAN": {"on_each_member's_sign": {"agree": 0, "disagree": 1, "too_close_to_tell": 2}, "on_each_pair's_order": {"agree": 1, "disagree": 0, "too_close_to_tell": 2}, "mean_difference": -0.613, "mean_absolute_difference_as_percent_of_the_mean_size": null, "mean_absolute_difference_in_changes_between_members_as_percent_of_their_mean_size": 42.3}}}, {"quantity": "the mean over sites of the barrier of the lowest hop found at charge +1 (from H on metal to a hydroxyl), in eV", "methods_and_checks": ["Plane-wave PAW DFT, in periodic amorphous cells of 52 to 72 metal atoms that a learned potential quenched and r²SCAN relaxed. r²SCAN found the structures, and the hybrids are single points there. DD-PBE0 has 1/ε∞ of exact exchange, and HISS is a double range-separated hybrid. \"HSE06, relaxed\" is no single point, but has each structure converged again in HSE06. At each charge DFT relaxed starting structures about the site, and for a full shell that stayed there a learned potential proposed more. The lowest form at the site was taken, which needn't be the lowest in the cell. Where hops were searched, it then settled, step by step, into any lower minimum that it reaches with its electrons kept, either over less than 0.2 eV or, if that minimum is no hop away, by a way no higher than its lowest hop. Values are for the settled form unless they say otherwise. Only forms with the H on metal were searched, and a hydroxyl beside trapped electrons may lie lower, as one did by 1.1 eV in r²SCAN in a cell of amorphous SnO₂. Further electrons count as the defect's if a metal within 4.2 Å of the H has a good share of them, so their trap may be a new bond beside it. Some starts at −1 moved metals, an O or the H by 1 to 3 Å to make room for one, and how fast such a form arises is unknown. The learned potential followed up only the first round of those starts, and only where that gave a new or lower form. A hop moves an O or H by over 1.5 Å to another site, or changes what an H is bonded to. It keeps any trapped electrons at every minimum and saddle on its way, and in r²SCAN has a barrier back of at least 0.15 eV. Its barrier is r²SCAN's highest saddle over the start, with no zero-point energy or correction for images. Where it has several, those within 0.1 eV of that one were tested too, and some lower ones, as where its prefactor is large. Its rate adds the waiting time over any of them that lengthens the wait by a quarter or more in some method. An untested one may still be the slowest. A rate is along that one way, and counts no time in any minimum but the start. A hop's end may fall further. A single hop may be undone, so these aren't the activation energies of diffusion. A hop is a site's lowest of its sort in r²SCAN, even where the defect would sooner ionise. A site has no value where none of that sort was converged, and may have none where its search suggests a lower one, so those that have one needn't be typical. Nor has it one in a method in which the hop is shallow, with a filled level at its start or a counted saddle over the conduction edge or within 0.3 eV of it. Two sites of a cell that give the same values, as where they lead to one form, count once. The methods share their sites, so they can agree on a difference that is only the sites' scatter, and the margin is only about one standard error of a difference. A random sample of defects was repeated, across some tens of amorphous oxides of In or Sn with various other cations. Against the RPA at the same structures, 227 barriers differed by 14% of their mean in r²SCAN, 8% in HSE06, 7% in DD-PBE0 and 18% in HISS (root mean squares). On average r²SCAN's were 7% lower, and HISS's 7% higher. The following tests are of the same methods in amorphous In–Ga–Zn oxides, and not in this film. Converged again in cells eight times as large, in r²SCAN at the lower cutoff, 61 barriers moved by 0.10 eV (root mean square; 12% of their mean), and most where the defect rearranges the film widely. Nine more had saddles whose filled level lay over r²SCAN's conduction edge or within 0.3 eV of it, and at least four of those ionised. Even with their electrons kept at the defect, the nine fell by 25% on average (17% in HSE06 at those structures), and two by over 75%. Nothing that this method gives for defects in this film has been checked against measurements. Against six measured amorphous oxides with Sn or Mg, HSE06's gaps were on average 31% too narrow, and HISS's and DD-PBE0's 12 and 15% off (root mean squares). What follows is of the same method in oxides of In, Ga and Zn alone. We found no measured barrier or rate that is known to be this defect's, so these values are unchecked. Models of films' anneals and transistors' drift that were built on like calculations have missed their tests against measurements."], "members": [{"member": "In₂O₃, in cells of 150 atoms, cooled at 30 K/ps", "note": "Over 5 of 12 sites, with a standard error of about 0.14. In r²SCAN the defect would probably ionise first at 2 of them.", "r²SCAN": 1.03, "HSE06": 1.1, "DD-PBE0": 1.1, "HISS": 1.35, "HSE06, relaxed": 1.1}, {"member": "In:Si = 14:1, in cells of 152 atoms, cooled at 30 K/ps", "note": "Over 9 of 12 sites, with a standard error of about 0.08. In r²SCAN the defect would probably ionise first at 2 of them.", "r²SCAN": 1.05, "HSE06": 1.06, "DD-PBE0": 1.07, "HISS": 1.26, "HSE06, relaxed": 1.07}, {"member": "In:Si = 5:1, in cells of 155 atoms, cooled at 30 K/ps", "note": "Over 11 of 12 sites, with a standard error of about 0.15. In r²SCAN the defect would probably ionise first at 2 of them.", "r²SCAN": 1.15, "HSE06": 1.19, "DD-PBE0": 1.23, "HISS": 1.41, "HSE06, relaxed": 1.19}], "agreement": {"margin": 0.22, "all methods": {"on_each_member's_sign": {"agree": 3, "disagree": 0}, "on_each_pair's_order": {"agree": 0, "disagree": 0, "too_close_to_tell": 3}}, "HSE06 against r²SCAN": {"on_each_member's_sign": {"agree": 3, "disagree": 0}, "on_each_pair's_order": {"agree": 0, "disagree": 0, "too_close_to_tell": 3}, "mean_difference": 0.04, "mean_absolute_difference_as_percent_of_the_mean_size": 3.7, "mean_absolute_difference_in_changes_between_members_as_percent_of_their_mean_size": null}, "DD-PBE0 against r²SCAN": {"on_each_member's_sign": {"agree": 3, "disagree": 0}, "on_each_pair's_order": {"agree": 0, "disagree": 0, "too_close_to_tell": 3}, "mean_difference": 0.0567, "mean_absolute_difference_as_percent_of_the_mean_size": 5.3, "mean_absolute_difference_in_changes_between_members_as_percent_of_their_mean_size": null}, "HISS against r²SCAN": {"on_each_member's_sign": {"agree": 3, "disagree": 0}, "on_each_pair's_order": {"agree": 0, "disagree": 0, "too_close_to_tell": 3}, "mean_difference": 0.263, "mean_absolute_difference_as_percent_of_the_mean_size": 24.5, "mean_absolute_difference_in_changes_between_members_as_percent_of_their_mean_size": null}, "HSE06, relaxed against r²SCAN": {"on_each_member's_sign": {"agree": 3, "disagree": 0}, "on_each_pair's_order": {"agree": 0, "disagree": 0, "too_close_to_tell": 3}, "mean_difference": 0.0433, "mean_absolute_difference_as_percent_of_the_mean_size": 4.0, "mean_absolute_difference_in_changes_between_members_as_percent_of_their_mean_size": null}}}, {"quantity": "the mean over sites of log10 of the rate per second of the lowest hop found at charge +1 (from H on metal to a hydroxyl), at 400 °C", "methods_and_checks": ["Plane-wave PAW DFT, in periodic amorphous cells of 52 to 72 metal atoms that a learned potential quenched and r²SCAN relaxed. r²SCAN found the structures, and the hybrids are single points there. DD-PBE0 has 1/ε∞ of exact exchange, and HISS is a double range-separated hybrid. \"HSE06, relaxed\" is no single point, but has each structure converged again in HSE06. At each charge DFT relaxed starting structures about the site, and for a full shell that stayed there a learned potential proposed more. The lowest form at the site was taken, which needn't be the lowest in the cell. Where hops were searched, it then settled, step by step, into any lower minimum that it reaches with its electrons kept, either over less than 0.2 eV or, if that minimum is no hop away, by a way no higher than its lowest hop. Values are for the settled form unless they say otherwise. Only forms with the H on metal were searched, and a hydroxyl beside trapped electrons may lie lower, as one did by 1.1 eV in r²SCAN in a cell of amorphous SnO₂. Further electrons count as the defect's if a metal within 4.2 Å of the H has a good share of them, so their trap may be a new bond beside it. Some starts at −1 moved metals, an O or the H by 1 to 3 Å to make room for one, and how fast such a form arises is unknown. The learned potential followed up only the first round of those starts, and only where that gave a new or lower form. A hop moves an O or H by over 1.5 Å to another site, or changes what an H is bonded to. It keeps any trapped electrons at every minimum and saddle on its way, and in r²SCAN has a barrier back of at least 0.15 eV. Its barrier is r²SCAN's highest saddle over the start, with no zero-point energy or correction for images. Where it has several, those within 0.1 eV of that one were tested too, and some lower ones, as where its prefactor is large. Its rate adds the waiting time over any of them that lengthens the wait by a quarter or more in some method. An untested one may still be the slowest. A rate is along that one way, and counts no time in any minimum but the start. A hop's end may fall further. A single hop may be undone, so these aren't the activation energies of diffusion. A hop is a site's lowest of its sort in r²SCAN, even where the defect would sooner ionise. A site has no value where none of that sort was converged, and may have none where its search suggests a lower one, so those that have one needn't be typical. Nor has it one in a method in which the hop is shallow, with a filled level at its start or a counted saddle over the conduction edge or within 0.3 eV of it. Rates are from harmonic transition-state theory with quantum modes and no thermal expansion, times Skodje and Truhlar's tunnelling factor for a parabolic barrier. A prefactor is one saddle's rate divided by exp(−barrier/kT), so it includes the zero-point energy, which the barrier leaves out. Every method's rate has r²SCAN's prefactor, in which any other mode within 15 cm⁻¹ of zero counts as 15. Two sites of a cell that give the same values, as where they lead to one form, count once. The methods share their sites, so they can agree on a difference that is only the sites' scatter, and the margin is only about one standard error of a difference. A random sample of defects was repeated, across some tens of amorphous oxides of In or Sn with various other cations. Against the RPA at the same structures, 227 barriers differed by 14% of their mean in r²SCAN, 8% in HSE06, 7% in DD-PBE0 and 18% in HISS (root mean squares). On average r²SCAN's were 7% lower, and HISS's 7% higher. The following tests are of the same methods in amorphous In–Ga–Zn oxides, and not in this film. Converged again in cells eight times as large, in r²SCAN at the lower cutoff, 61 barriers moved by 0.10 eV (root mean square; 12% of their mean), and most where the defect rearranges the film widely. Nine more had saddles whose filled level lay over r²SCAN's conduction edge or within 0.3 eV of it, and at least four of those ionised. Even with their electrons kept at the defect, the nine fell by 25% on average (17% in HSE06 at those structures), and two by over 75%. Nothing that this method gives for defects in this film has been checked against measurements. Against six measured amorphous oxides with Sn or Mg, HSE06's gaps were on average 31% too narrow, and HISS's and DD-PBE0's 12 and 15% off (root mean squares). What follows is of the same method in oxides of In, Ga and Zn alone. We found no measured barrier or rate that is known to be this defect's, so these values are unchecked. Models of films' anneals and transistors' drift that were built on like calculations have missed their tests against measurements."], "members": [{"member": "In₂O₃, in cells of 150 atoms, cooled at 30 K/ps", "note": "Over 5 of 12 sites, with a standard error of about 1.06. In r²SCAN the defect would probably ionise first at 2 of them.", "r²SCAN": 6.6, "HSE06": 6.0, "DD-PBE0": 6.0, "HISS": 4.1, "HSE06, relaxed": 6.0}, {"member": "In:Si = 14:1, in cells of 152 atoms, cooled at 30 K/ps", "note": "Over 9 of 12 sites, with a standard error of about 0.61. In r²SCAN the defect would probably ionise first at 2 of them.", "r²SCAN": 5.9, "HSE06": 5.9, "DD-PBE0": 5.8, "HISS": 4.4, "HSE06, relaxed": 5.8}, {"member": "In:Si = 5:1, in cells of 155 atoms, cooled at 30 K/ps", "note": "Over 11 of 12 sites, with a standard error of about 1.04. In r²SCAN the defect would probably ionise first at 2 of them.", "r²SCAN": 5.1, "HSE06": 4.8, "DD-PBE0": 4.5, "HISS": 3.2, "HSE06, relaxed": 4.8}], "agreement": {"margin": 1.51, "all methods": {"on_each_member's_sign": {"agree": 3, "disagree": 0}, "on_each_pair's_order": {"agree": 0, "disagree": 0, "too_close_to_tell": 3}}, "HSE06 against r²SCAN": {"on_each_member's_sign": {"agree": 3, "disagree": 0}, "on_each_pair's_order": {"agree": 0, "disagree": 0, "too_close_to_tell": 3}, "mean_difference": -0.3, "mean_absolute_difference_as_percent_of_the_mean_size": 5.1, "mean_absolute_difference_in_changes_between_members_as_percent_of_their_mean_size": null}, "DD-PBE0 against r²SCAN": {"on_each_member's_sign": {"agree": 3, "disagree": 0}, "on_each_pair's_order": {"agree": 0, "disagree": 0, "too_close_to_tell": 3}, "mean_difference": -0.433, "mean_absolute_difference_as_percent_of_the_mean_size": 7.4, "mean_absolute_difference_in_changes_between_members_as_percent_of_their_mean_size": null}, "HISS against r²SCAN": {"on_each_member's_sign": {"agree": 3, "disagree": 0}, "on_each_pair's_order": {"agree": 0, "disagree": 0, "too_close_to_tell": 3}, "mean_difference": -1.97, "mean_absolute_difference_as_percent_of_the_mean_size": 33.5, "mean_absolute_difference_in_changes_between_members_as_percent_of_their_mean_size": null}, "HSE06, relaxed against r²SCAN": {"on_each_member's_sign": {"agree": 3, "disagree": 0}, "on_each_pair's_order": {"agree": 0, "disagree": 0, "too_close_to_tell": 3}, "mean_difference": -0.333, "mean_absolute_difference_as_percent_of_the_mean_size": 5.7, "mean_absolute_difference_in_changes_between_members_as_percent_of_their_mean_size": null}}}, {"quantity": "the mean over sites of the barrier of the lowest hop found at charge +1 (H moves among the metals), in eV", "methods_and_checks": ["Plane-wave PAW DFT, in periodic amorphous cells of 52 to 72 metal atoms that a learned potential quenched and r²SCAN relaxed. r²SCAN found the structures, and the hybrids are single points there. DD-PBE0 has 1/ε∞ of exact exchange, and HISS is a double range-separated hybrid. \"HSE06, relaxed\" is no single point, but has each structure converged again in HSE06. At each charge DFT relaxed starting structures about the site, and for a full shell that stayed there a learned potential proposed more. The lowest form at the site was taken, which needn't be the lowest in the cell. Where hops were searched, it then settled, step by step, into any lower minimum that it reaches with its electrons kept, either over less than 0.2 eV or, if that minimum is no hop away, by a way no higher than its lowest hop. Values are for the settled form unless they say otherwise. Only forms with the H on metal were searched, and a hydroxyl beside trapped electrons may lie lower, as one did by 1.1 eV in r²SCAN in a cell of amorphous SnO₂. Further electrons count as the defect's if a metal within 4.2 Å of the H has a good share of them, so their trap may be a new bond beside it. Some starts at −1 moved metals, an O or the H by 1 to 3 Å to make room for one, and how fast such a form arises is unknown. The learned potential followed up only the first round of those starts, and only where that gave a new or lower form. A hop moves an O or H by over 1.5 Å to another site, or changes what an H is bonded to. It keeps any trapped electrons at every minimum and saddle on its way, and in r²SCAN has a barrier back of at least 0.15 eV. Its barrier is r²SCAN's highest saddle over the start, with no zero-point energy or correction for images. Where it has several, those within 0.1 eV of that one were tested too, and some lower ones, as where its prefactor is large. Its rate adds the waiting time over any of them that lengthens the wait by a quarter or more in some method. An untested one may still be the slowest. A rate is along that one way, and counts no time in any minimum but the start. A hop's end may fall further. A single hop may be undone, so these aren't the activation energies of diffusion. A hop is a site's lowest of its sort in r²SCAN, even where the defect would sooner ionise. A site has no value where none of that sort was converged, and may have none where its search suggests a lower one, so those that have one needn't be typical. Nor has it one in a method in which the hop is shallow, with a filled level at its start or a counted saddle over the conduction edge or within 0.3 eV of it. Two sites of a cell that give the same values, as where they lead to one form, count once. The methods share their sites, so they can agree on a difference that is only the sites' scatter, and the margin is only about one standard error of a difference. A random sample of defects was repeated, across some tens of amorphous oxides of In or Sn with various other cations. Against the RPA at the same structures, 227 barriers differed by 14% of their mean in r²SCAN, 8% in HSE06, 7% in DD-PBE0 and 18% in HISS (root mean squares). On average r²SCAN's were 7% lower, and HISS's 7% higher. The following tests are of the same methods in amorphous In–Ga–Zn oxides, and not in this film. Converged again in cells eight times as large, in r²SCAN at the lower cutoff, 61 barriers moved by 0.10 eV (root mean square; 12% of their mean), and most where the defect rearranges the film widely. Nine more had saddles whose filled level lay over r²SCAN's conduction edge or within 0.3 eV of it, and at least four of those ionised. Even with their electrons kept at the defect, the nine fell by 25% on average (17% in HSE06 at those structures), and two by over 75%. Nothing that this method gives for defects in this film has been checked against measurements. Against six measured amorphous oxides with Sn or Mg, HSE06's gaps were on average 31% too narrow, and HISS's and DD-PBE0's 12 and 15% off (root mean squares). What follows is of the same method in oxides of In, Ga and Zn alone. We found no measured barrier or rate that is known to be this defect's, so these values are unchecked. Models of films' anneals and transistors' drift that were built on like calculations have missed their tests against measurements."], "members": [{"member": "In₂O₃, in cells of 150 atoms, cooled at 30 K/ps", "note": "Over 8 of 12 sites, with a standard error of about 0.19. In r²SCAN the defect would probably ionise first at 4 of them.", "r²SCAN": 1.26, "HSE06": 1.27, "DD-PBE0": 1.27, "HISS": 1.36, "HSE06, relaxed": 1.27}, {"member": "In:Si = 14:1, in cells of 152 atoms, cooled at 30 K/ps", "note": "Over 8 of 12 sites, with a standard error of about 0.10. In r²SCAN the defect would probably ionise first at 3 of them.", "r²SCAN": 1.56, "HSE06": 1.48, "DD-PBE0": 1.49, "HISS": 1.5, "HSE06, relaxed": 1.48}, {"member": "In:Si = 5:1, in cells of 155 atoms, cooled at 30 K/ps", "note": "Over 8 of 12 sites, with a standard error of about 0.19. In r²SCAN the defect would probably ionise first at 2 of them.", "r²SCAN": 1.34, "HSE06": 1.36, "DD-PBE0": 1.37, "HISS": 1.46, "HSE06, relaxed": 1.36}], "agreement": {"margin": 0.27, "all methods": {"on_each_member's_sign": {"agree": 3, "disagree": 0}, "on_each_pair's_order": {"agree": 0, "disagree": 0, "too_close_to_tell": 3}}, "HSE06 against r²SCAN": {"on_each_member's_sign": {"agree": 3, "disagree": 0}, "on_each_pair's_order": {"agree": 0, "disagree": 0, "too_close_to_tell": 3}, "mean_difference": -0.0167, "mean_absolute_difference_as_percent_of_the_mean_size": 2.6, "mean_absolute_difference_in_changes_between_members_as_percent_of_their_mean_size": null}, "DD-PBE0 against r²SCAN": {"on_each_member's_sign": {"agree": 3, "disagree": 0}, "on_each_pair's_order": {"agree": 0, "disagree": 0, "too_close_to_tell": 3}, "mean_difference": -0.01, "mean_absolute_difference_as_percent_of_the_mean_size": 2.6, "mean_absolute_difference_in_changes_between_members_as_percent_of_their_mean_size": null}, "HISS against r²SCAN": {"on_each_member's_sign": {"agree": 3, "disagree": 0}, "on_each_pair's_order": {"agree": 0, "disagree": 0, "too_close_to_tell": 3}, "mean_difference": 0.0533, "mean_absolute_difference_as_percent_of_the_mean_size": 6.7, "mean_absolute_difference_in_changes_between_members_as_percent_of_their_mean_size": null}, "HSE06, relaxed against r²SCAN": {"on_each_member's_sign": {"agree": 3, "disagree": 0}, "on_each_pair's_order": {"agree": 0, "disagree": 0, "too_close_to_tell": 3}, "mean_difference": -0.0167, "mean_absolute_difference_as_percent_of_the_mean_size": 2.6, "mean_absolute_difference_in_changes_between_members_as_percent_of_their_mean_size": null}}}, {"quantity": "the mean over sites of log10 of the rate per second of the lowest hop found at charge +1 (H moves among the metals), at 400 °C", "methods_and_checks": ["Plane-wave PAW DFT, in periodic amorphous cells of 52 to 72 metal atoms that a learned potential quenched and r²SCAN relaxed. r²SCAN found the structures, and the hybrids are single points there. DD-PBE0 has 1/ε∞ of exact exchange, and HISS is a double range-separated hybrid. \"HSE06, relaxed\" is no single point, but has each structure converged again in HSE06. At each charge DFT relaxed starting structures about the site, and for a full shell that stayed there a learned potential proposed more. The lowest form at the site was taken, which needn't be the lowest in the cell. Where hops were searched, it then settled, step by step, into any lower minimum that it reaches with its electrons kept, either over less than 0.2 eV or, if that minimum is no hop away, by a way no higher than its lowest hop. Values are for the settled form unless they say otherwise. Only forms with the H on metal were searched, and a hydroxyl beside trapped electrons may lie lower, as one did by 1.1 eV in r²SCAN in a cell of amorphous SnO₂. Further electrons count as the defect's if a metal within 4.2 Å of the H has a good share of them, so their trap may be a new bond beside it. Some starts at −1 moved metals, an O or the H by 1 to 3 Å to make room for one, and how fast such a form arises is unknown. The learned potential followed up only the first round of those starts, and only where that gave a new or lower form. A hop moves an O or H by over 1.5 Å to another site, or changes what an H is bonded to. It keeps any trapped electrons at every minimum and saddle on its way, and in r²SCAN has a barrier back of at least 0.15 eV. Its barrier is r²SCAN's highest saddle over the start, with no zero-point energy or correction for images. Where it has several, those within 0.1 eV of that one were tested too, and some lower ones, as where its prefactor is large. Its rate adds the waiting time over any of them that lengthens the wait by a quarter or more in some method. An untested one may still be the slowest. A rate is along that one way, and counts no time in any minimum but the start. A hop's end may fall further. A single hop may be undone, so these aren't the activation energies of diffusion. A hop is a site's lowest of its sort in r²SCAN, even where the defect would sooner ionise. A site has no value where none of that sort was converged, and may have none where its search suggests a lower one, so those that have one needn't be typical. Nor has it one in a method in which the hop is shallow, with a filled level at its start or a counted saddle over the conduction edge or within 0.3 eV of it. Rates are from harmonic transition-state theory with quantum modes and no thermal expansion, times Skodje and Truhlar's tunnelling factor for a parabolic barrier. A prefactor is one saddle's rate divided by exp(−barrier/kT), so it includes the zero-point energy, which the barrier leaves out. Every method's rate has r²SCAN's prefactor, in which any other mode within 15 cm⁻¹ of zero counts as 15. Two sites of a cell that give the same values, as where they lead to one form, count once. The methods share their sites, so they can agree on a difference that is only the sites' scatter, and the margin is only about one standard error of a difference. A random sample of defects was repeated, across some tens of amorphous oxides of In or Sn with various other cations. Against the RPA at the same structures, 227 barriers differed by 14% of their mean in r²SCAN, 8% in HSE06, 7% in DD-PBE0 and 18% in HISS (root mean squares). On average r²SCAN's were 7% lower, and HISS's 7% higher. The following tests are of the same methods in amorphous In–Ga–Zn oxides, and not in this film. Converged again in cells eight times as large, in r²SCAN at the lower cutoff, 61 barriers moved by 0.10 eV (root mean square; 12% of their mean), and most where the defect rearranges the film widely. Nine more had saddles whose filled level lay over r²SCAN's conduction edge or within 0.3 eV of it, and at least four of those ionised. Even with their electrons kept at the defect, the nine fell by 25% on average (17% in HSE06 at those structures), and two by over 75%. Nothing that this method gives for defects in this film has been checked against measurements. Against six measured amorphous oxides with Sn or Mg, HSE06's gaps were on average 31% too narrow, and HISS's and DD-PBE0's 12 and 15% off (root mean squares). What follows is of the same method in oxides of In, Ga and Zn alone. We found no measured barrier or rate that is known to be this defect's, so these values are unchecked. Models of films' anneals and transistors' drift that were built on like calculations have missed their tests against measurements."], "members": [{"member": "In₂O₃, in cells of 150 atoms, cooled at 30 K/ps", "note": "Over 8 of 12 sites, with a standard error of about 1.41. In r²SCAN the defect would probably ionise first at 4 of them.", "r²SCAN": 3.8, "HSE06": 3.7, "DD-PBE0": 3.7, "HISS": 3.0, "HSE06, relaxed": 3.7}, {"member": "In:Si = 14:1, in cells of 152 atoms, cooled at 30 K/ps", "note": "Over 8 of 12 sites, with a standard error of about 0.74. In r²SCAN the defect would probably ionise first at 3 of them.", "r²SCAN": 1.1, "HSE06": 1.7, "DD-PBE0": 1.6, "HISS": 1.5, "HSE06, relaxed": 1.7}, {"member": "In:Si = 5:1, in cells of 155 atoms, cooled at 30 K/ps", "note": "Over 8 of 12 sites, with a standard error of about 1.39. In r²SCAN the defect would probably ionise first at 2 of them.", "r²SCAN": 3.3, "HSE06": 3.2, "DD-PBE0": 3.1, "HISS": 2.5, "HSE06, relaxed": 3.2}], "agreement": {"margin": 2.0, "all methods": {"on_each_member's_sign": {"agree": 2, "disagree": 0, "too_close_to_tell": 1}, "on_each_pair's_order": {"agree": 0, "disagree": 0, "too_close_to_tell": 3}}, "HSE06 against r²SCAN": {"on_each_member's_sign": {"agree": 2, "disagree": 0, "too_close_to_tell": 1}, "on_each_pair's_order": {"agree": 0, "disagree": 0, "too_close_to_tell": 3}, "mean_difference": 0.133, "mean_absolute_difference_as_percent_of_the_mean_size": 9.8, "mean_absolute_difference_in_changes_between_members_as_percent_of_their_mean_size": null}, "DD-PBE0 against r²SCAN": {"on_each_member's_sign": {"agree": 2, "disagree": 0, "too_close_to_tell": 1}, "on_each_pair's_order": {"agree": 1, "disagree": 0, "too_close_to_tell": 2}, "mean_difference": 0.0667, "mean_absolute_difference_as_percent_of_the_mean_size": 9.8, "mean_absolute_difference_in_changes_between_members_as_percent_of_their_mean_size": null}, "HISS against r²SCAN": {"on_each_member's_sign": {"agree": 2, "disagree": 0, "too_close_to_tell": 1}, "on_each_pair's_order": {"agree": 0, "disagree": 0, "too_close_to_tell": 3}, "mean_difference": -0.4, "mean_absolute_difference_as_percent_of_the_mean_size": 24.4, "mean_absolute_difference_in_changes_between_members_as_percent_of_their_mean_size": null}, "HSE06, relaxed against r²SCAN": {"on_each_member's_sign": {"agree": 2, "disagree": 0, "too_close_to_tell": 1}, "on_each_pair's_order": {"agree": 0, "disagree": 0, "too_close_to_tell": 3}, "mean_difference": 0.133, "mean_absolute_difference_as_percent_of_the_mean_size": 9.8, "mean_absolute_difference_in_changes_between_members_as_percent_of_their_mean_size": null}}}]}